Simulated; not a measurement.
{"formula": "ScFe6Sn6", "space_group": "P6/mmm", "property": "altermagnetism and spin splitting", "method": {"name": "r²SCAN", "program": "dft", "known_error": "Its classing of a given order agreed with a second analysis for all 137 antiferromagnets in our tests, so it is as sure as the calculated order and structure."}, "notes": ["The values leave out spin–orbit coupling.", "The remaining notes are on the crystal's structure and ground state.", "r²SCAN puts the magnetic metals Cr, Fe and Co too low in energy beside many of their compounds, so one that has been made can seem unstable, most of all where that element is among its competing phases. r²SCAN puts grey tin, the reference for Sn, about 0.1 eV per atom too far below white tin, the metal (against the real difference in Mehl et al., arXiv:2010.07168). So a metal's formation energy can be about 0.1 eV too high for each Sn atom, as our fit to measured intermetallics also finds, with a wide scatter. That changes its energy above the hull only where elemental Sn is a competing phase.", "r²SCAN can give a metal moments that are too large, or that the real one lacks, and can choose the wrong order."], "values": {"is_altermagnet": false, "largest_spin_moment_within_a_sphere_μB": 2.7, "best_other_order_less_best_altermagnet_meV_per_magnetic_atom": -302}, "structure": {"cell": {"a": 5.367, "c": 8.91}, "sites": [["Sc", "1a", 0, 0, 0], ["Fe", "6i", 0.5, 0, 0.2467], ["Sn", "2c", "1/3", "2/3", 0], ["Sn", "2d", "1/3", "2/3", 0.5], ["Sn", "2e", 0, 0, 0.3311]], "relaxed_in": "r²SCAN", "starting_structure": "a calculated one from the Materials Project"}, "ground_state": {"method": "r²SCAN", "program": "dft", "energy_above_hull_meV_per_atom": 51, "magnetic_order": "antiferromagnetic"}, "notes_on_the_results": {"notes": ["In the calculated order, spins are parallel out to 2.68 Å, and opposed in all of the Fe–Fe pairs at 4.40 Å and in all at 4.51 Å. The real crystal's pattern can be another.", "It isn't an altermagnet, since an inversion takes one spin's atoms to the other's, which makes the two spins' bands the same at every k-point. Of the orders that were searched, the best altermagnet lies 302 meV per Fe higher. That compares the best order of each sort on the structure and k-points of the search's rougher runs, and so leaves out what each gains by relaxing."]}}